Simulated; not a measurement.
{"formula": "Sr(SCN)2", "space_group": "C2/c", "property": "surface energy and band edges", "of": {"face": "(1 0 0)", "termination": "S, with C at 0.83 Å beneath it as cut"}, "method": {"name": "r²SCAN on a slab, with HSE06 for the band edges that are marked so", "program": "dft", "known_error": "In our tests on ten faces, ionisation energies were on average 0.4 eV off in HSE06 and 0.8 in r²SCAN, and up to 1.1 and 1.7 too low (MgO), and seven faces' affinities 0.3 and 0.4 eV off on average, and up to 0.9 and 1.2; the surface energy is untested."}, "notes": ["The band edges are the crystal's own, and leave out the face's states in the gap.", "The cut breaks 7.4 Sr–S (3.20 Å) bonds per nm², for the two new faces together.", "The slab is bare and stoichiometric. A learned potential (PET-OMat) chose its cut and starting positions, from which r²SCAN relaxed it, with its middle held. A reconstruction may have been missed.", "The remaining notes are on the crystal's structure and ground state.", "The gap in r²SCAN is typically 20 to 30% too narrow, by our tests."], "structure": {"cell": {"a": 10.012, "b": 6.613, "c": 8.127, "beta": 90.42}, "sites": [["Sr", "4e", 0, 0.095, 0.25], ["C", "8f", 0.1182, 0.3594, 0.8957], ["N", "8f", 0.0592, 0.2187, 0.9467], ["S", "8f", 0.2012, 0.4502, 0.3228]], "relaxed_in": "r²SCAN", "starting_structure": "a measured one from the Crystallography Open Database", "slab": {"atoms": 56, "thickness_A": 20.0, "surface_cell": {"a": 6.61, "b": 8.13, "gamma": 90.0}}}, "values": {"surface_energy_J_per_m2": 0.18, "ionisation_energy_eV": 6.87, "electron_affinity_eV": 2.63, "ionisation_energy_hse06_eV": 7.32, "electron_affinity_hse06_eV": 2.31, "gap_at_face_eV": 4.04, "filled_surface_states_above_valence_top_eV": 0.2, "tensile_surface_stress_averaged_over_directions_N_per_m": 0.6, "outer_atoms_move_out_from_slab_middle_A": {"S": 0.02}}, "ground_state": {"method": "r²SCAN", "program": "dft", "energy_above_hull_meV_per_atom": 144, "magnetic_order": "none"}, "run_times": {"this_property": ["The learned potential PET-OMat, first guess at the structure, which DFT may not use (14 atoms): 11 s on 4 vCPUs (AMD EPYC).", "The learned potential PET-OMat, screening and relaxations of candidate slabs, 3 runs (at most 128 atoms): from 48 s (1 face) to 8.5 min (15 faces) on 16 vCPUs (AMD EPYC), summing to 12 min.", "r²SCAN relaxation in a fixed cell, 6 runs (cell with vacuum): from 12 s (28 atoms, 9 k-points, 5 steps) to 38 s (70 atoms, 6 k-points, 7 steps) on 16 vCPUs (AMD EPYC), summing to 2.5 min.", "r²SCAN single point, 7 runs (cell with vacuum): from 9 s (28 atoms, 16 k-points) to 26 s (70 atoms, 8 k-points) on 16 vCPUs (AMD EPYC), summing to 2.1 min.", "r²SCAN single point, 5 runs: from 8 s (14 atoms, 48 k-points) to 24 s (42 atoms, 4 k-points, cell with vacuum) on 4 vCPUs (AMD EPYC), summing to 72 s.", "r²SCAN single point with band energies, 3 runs (cell with vacuum): from 37 s (56 atoms, 12 k-points, bands at 16 k-points) to 59 s (70 atoms, 8 k-points, bands at 22 k-points) on 16 vCPUs (AMD EPYC), summing to 2.4 min.", "r²SCAN single point with band energies, 2 runs (14 atoms, bands at 1 k-point): 7 s (24 k-points) and 8 s (36 k-points) on 4 vCPUs (AMD EPYC).", "HSE06 single point with band energies (14 atoms, 24 k-points, bands at 8 k-points): 13 s on 16 vCPUs (AMD EPYC).", "HSE06 single point, 3 runs (cell with vacuum): from 28 s (28 atoms, 9 k-points) to 64 s (42 atoms, 6 k-points) on 16 vCPUs (AMD EPYC), summing to 2.1 min.", "Together these used 5.7 vCPU-hours.", "These runs were for 3 cuts of its faces together."]}}